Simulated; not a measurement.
{"formula": "C8H24N6NiO4", "space_group": "P-1", "property": "electric field gradients and quadrupole couplings", "method": {"name": "r²SCAN+rVV10", "program": "our DFT code", "known_error": "In our tests on 74 crystals, none a known magnet or with a U, 83 quadrupole couplings lay typically 10% from the measured ones, but small ones can be far off, and in four salts with nearly degenerate d orbitals Fe's Mössbauer splittings were mostly 1.6 to 3 times too large."}, "notes": ["The gradients are for atoms at rest. Vzz is the tensor's principal value of largest size. A coupling is the size of eQVzz/h, for the isotope's tabulated quadrupole moment Q (Stone, IAEA, INDC(NDS)-0833, 2021). A site's number counts its element's sites in the structure's order.", "The gradient at Ni is less sure than the known error says. In our repeats of gradients over 0.3 × 10²¹ V/m² that passed our other checks, our DFT code's and VASP's sizes differed by over a quarter at 17 of 48 sites of Ni and 12 of 44 of Ir, against 4% of all others.", "The gradients are those of the magnetic state, whose order, uneven filling of the orbitals or slight distortion can give a site a gradient or an asymmetry that the structure's symmetry forbids. Where it makes a site's atoms differ, the largest is given. An NQR line leaves out the hyperfine field of that order, which would split it.", "Our tests had no ²H, and no ¹⁴N in a molecule. Where water or a CH₃, NH₃ or NH₄ group turns, a measured coupling is an average, and can be far smaller.", "The remaining notes are on the crystal's structure and ground state.", "Without a U, the gap in r²SCAN+rVV10 of a compound with moments on an open d shell can be several times too narrow.", "r²SCAN+rVV10 can choose the wrong magnetic order, or give one to a crystal that really has none."], "caution": "The crystal's structure or ground state is in some doubt; see the notes after the results.", "values": {"sites": {"N1": {"Vzz_1e21_V_per_m2": -6.79, "asymmetry": 0.37, "Vzz_axis": "at 68° to the line to its nearest atom, an H", "isotope": "14N", "quadrupole_coupling_size_MHz": 3.36, "highest_NQR_line_MHz": 2.83}, "N2": {"Vzz_1e21_V_per_m2": -7.38, "asymmetry": 0.37, "Vzz_axis": "at 62° to the line to its nearest atom, an H", "isotope": "14N", "quadrupole_coupling_size_MHz": 3.65, "highest_NQR_line_MHz": 3.07}, "N3": {"Vzz_1e21_V_per_m2": -9.8, "asymmetry": 0.27, "Vzz_axis": "at 58° to its shortest bond (to O)", "isotope": "14N", "quadrupole_coupling_size_MHz": 4.85, "highest_NQR_line_MHz": 3.96}, "H1": {"Vzz_1e21_V_per_m2": 2.66, "asymmetry": 0.06, "isotope": "2H", "quadrupole_coupling_size_MHz": 0.184, "highest_NQR_line_MHz": 0.141}, "H2": {"Vzz_1e21_V_per_m2": 2.7, "asymmetry": 0.05, "isotope": "2H", "quadrupole_coupling_size_MHz": 0.186, "highest_NQR_line_MHz": 0.142}, "H3": {"Vzz_1e21_V_per_m2": 3.44, "asymmetry": 0.12, "isotope": "2H", "quadrupole_coupling_size_MHz": 0.238, "highest_NQR_line_MHz": 0.185}, "H4": {"Vzz_1e21_V_per_m2": 2.71, "asymmetry": 0.06, "isotope": "2H", "quadrupole_coupling_size_MHz": 0.187, "highest_NQR_line_MHz": 0.143}, "H5": {"Vzz_1e21_V_per_m2": 2.67, "asymmetry": 0.03, "isotope": "2H", "quadrupole_coupling_size_MHz": 0.185, "highest_NQR_line_MHz": 0.14}, "H6": {"Vzz_1e21_V_per_m2": 2.69, "asymmetry": 0.05, "isotope": "2H", "quadrupole_coupling_size_MHz": 0.186, "highest_NQR_line_MHz": 0.142}, "H7": {"Vzz_1e21_V_per_m2": 3.37, "asymmetry": 0.12, "isotope": "2H", "quadrupole_coupling_size_MHz": 0.233, "highest_NQR_line_MHz": 0.181}, "H8": {"Vzz_1e21_V_per_m2": 2.7, "asymmetry": 0.05, "isotope": "2H", "quadrupole_coupling_size_MHz": 0.187, "highest_NQR_line_MHz": 0.143}, "H9": {"Vzz_1e21_V_per_m2": 2.79, "asymmetry": 0.02, "isotope": "2H", "quadrupole_coupling_size_MHz": 0.193, "highest_NQR_line_MHz": 0.145}, "H10": {"Vzz_1e21_V_per_m2": 3.13, "asymmetry": 0.1, "isotope": "2H", "quadrupole_coupling_size_MHz": 0.216, "highest_NQR_line_MHz": 0.168}, "H11": {"Vzz_1e21_V_per_m2": 2.77, "asymmetry": 0.02, "isotope": "2H", "quadrupole_coupling_size_MHz": 0.191, "highest_NQR_line_MHz": 0.144}, "H12": {"Vzz_1e21_V_per_m2": 2.77, "asymmetry": 0.02, "isotope": "2H", "quadrupole_coupling_size_MHz": 0.191, "highest_NQR_line_MHz": 0.144}, "Ni": {"Vzz_1e21_V_per_m2": -4.45, "asymmetry": 0.06, "isotope": "61Ni", "quadrupole_coupling_size_MHz": 17.4, "highest_NQR_line_MHz": 8.73}, "C1": {"Vzz_1e21_V_per_m2": 2.56, "asymmetry": 0.39}, "C2": {"Vzz_1e21_V_per_m2": 2.34, "asymmetry": 0.18}, "C3": {"Vzz_1e21_V_per_m2": 2.4, "asymmetry": 0.27}, "C4": {"Vzz_1e21_V_per_m2": 0.49, "asymmetry": 0.32}, "O1": {"Vzz_1e21_V_per_m2": -20.2, "asymmetry": 0.59, "isotope": "17O", "quadrupole_coupling_size_MHz": 12.5, "highest_NQR_line_MHz": 3.54}, "O2": {"Vzz_1e21_V_per_m2": -20.1, "asymmetry": 0.56, "isotope": "17O", "quadrupole_coupling_size_MHz": 12.5, "highest_NQR_line_MHz": 3.54}}}, "structure": {"cell": {"a": 6.325, "b": 6.824, "c": 8.952, "alpha": 70.84, "beta": 85.11, "gamma": 67.92}, "sites": [["N", "2i", 0.1125, 0.6673, 0.1401], ["N", "2i", 0.2139, 0.9534, 0.8055], ["N", "2i", 0.2547, 0.0385, 0.1098], ["H", "2i", 0.0292, 0.8448, 0.3801], ["H", "2i", 0.0253, 0.4863, 0.3654], ["H", "2i", 0.1353, 0.5521, 0.0855], ["H", "2i", 0.0858, 0.7541, 0.737], ["H", "2i", 0.198, 0.3585, 0.7827], ["H", "2i", 0.2433, 0.1759, 0.5805], ["H", "2i", 0.2665, 0.6405, 0.1863], ["H", "2i", 0.3262, 0.6077, 0.8686], ["H", "2i", 0.3344, 0.8557, 0.5136], ["H", "2i", 0.3707, 0.9439, 0.8361], ["H", "2i", 0.4491, 0.5655, 0.6118], ["H", "2i", 0.4309, 0.2581, 0.3497], ["Ni", "1a", 0, 0, 0], ["C", "2i", 0.0476, 0.3574, 0.7324], ["C", "2i", 0.1186, 0.1603, 0.6718], ["C", "2i", 0.2525, 0.752, 0.7633], ["C", "2i", 0.4093, 0.7286, 0.6261], ["O", "2i", 0.2788, 0.2217, 0.0756], ["O", "2i", 0.3894, 0.8773, 0.2136]], "relaxed_in": "r²SCAN+rVV10", "starting_structure": "a measured one from the Crystallography Open Database"}, "ground_state": {"method": "r²SCAN+rVV10", "program": "our DFT code", "energy_above_hull_meV_per_atom": 228, "magnetic_order": "ferromagnetic", "kind_of_order_is_decided_in_this_method": false}, "notes_on_the_results": {"notes": ["By Löwdin's projections, N1's p orbital along the axis of Vzz holds 1.68 electrons, and the two across it 1.28 each on average; N2's p orbital along the axis of Vzz holds 1.64 electrons, and the two across it 1.21 each on average; N3's p orbital along the axis of Vzz holds 1.37 electrons, and the two across it 0.97 each on average. These counts move charge from anions to cations, so they compare only between sites with like neighbours, and to about 0.03 electron. In our tests such counts followed large changes of a gradient, but not always those of about 10%.", "The remaining notes are on the crystal's structure and ground state.", "Its volume ends 7% smaller than in the measured structure from which it began. The calculation leaves out thermal and zero-point expansion.", "The magnetic order is undecided, since the lowest states are too close to rank with confidence.", "The gap depends on the order: in r²SCAN+rVV10 and on the same k-points, another state, with opposed spins and no net moment, has a gap that is 0.16 eV wider."]}, "run_times": {"this_property": ["Our DFT code, r²SCAN+rVV10 single point with electric field gradients (43 atoms, 120 k-points, spin-polarised): 54 s on 16 vCPUs (AMD EPYC).", "Our DFT code, r²SCAN+rVV10 single point (43 atoms, 120 k-points, spin-polarised): 66 s on 16 vCPUs (AMD EPYC).", "Together these used 32 vCPU-minutes."]}}